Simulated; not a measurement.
{"formula": "Cu2FeSiSe4", "space_group": "I-42m", "property": "electric field gradients and quadrupole couplings", "method": {"name": "r²SCAN", "program": "dft", "known_error": "In our tests on 74 crystals, none a known magnet or with a U, 83 quadrupole couplings lay typically 10% from the measured ones, but small ones can be far off, and in four salts with nearly degenerate d orbitals Fe's Mössbauer splittings were mostly 1.6 to 3 times too large."}, "notes": ["The gradients are for atoms at rest. Vzz is the tensor's principal value of largest size. A coupling is the size of eQVzz/h, for the isotope's tabulated quadrupole moment Q (Stone, IAEA, INDC(NDS)-0833, 2021).", "The gradients are those of the magnetic state, whose order, uneven filling of the orbitals or slight distortion can give a site a gradient or an asymmetry that the structure's symmetry forbids. Where it makes a site's atoms differ, the largest is given. An NQR line leaves out the hyperfine field of that order, which would split it.", "The remaining notes are on the crystal's structure and ground state.", "r²SCAN can choose the wrong magnetic order, or give one to a crystal that really has none."], "caution": "The crystal's structure or ground state is in some doubt; see the notes after the results.", "values": {"sites": {"Cu": {"Vzz_1e21_V_per_m2": -1.09, "asymmetry": 0.06, "Vzz_axis": "along c", "isotope": "63Cu", "quadrupole_coupling_size_MHz": 5.81, "highest_NQR_line_MHz": 2.91}, "Fe": {"Vzz_1e21_V_per_m2": -11.3, "asymmetry": 0.03}, "Si": {"Vzz_1e21_V_per_m2": 0.24, "asymmetry": 0.06}, "Se": {"Vzz_1e21_V_per_m2": 23.9, "asymmetry": 0.09}}}, "structure": {"cell": {"a": 5.562, "c": 10.89}, "sites": [["Cu", "4d", 0, 0.5, 0.25], ["Fe", "2a", 0, 0, 0], ["Si", "2b", 0, 0, 0.5], ["Se", "8i", 0.2384, 0.2384, 0.3758]], "relaxed_in": "r²SCAN", "starting_structure": "a calculated one from the Materials Project"}, "ground_state": {"method": "r²SCAN", "program": "dft", "energy_above_hull_meV_per_atom": 19, "magnetic_order": "antiferromagnetic"}, "notes_on_the_results": {"notes": ["By Löwdin's projections, Cu's d orbitals hold 9.82 electrons, and dxy + dx²−y² − (dxz + dyz)/2 − dz² is −0.01, with z along the axis of Vzz. These counts move charge from anions to cations, so they compare only between sites with like neighbours, and to about 0.03 electron. A positive imbalance makes Vzz more positive, but uneven p orbitals, which aren't counted, often outweigh it.", "The remaining notes are on the crystal's structure and ground state.", "Without a U, the gap in r²SCAN of a compound with moments on an open d shell can be several times too narrow."]}, "run_times": {"this_property": ["r²SCAN single point with electric field gradients (16 atoms, 128 k-points, spin-polarised): 68 s on 16 vCPUs (Intel Xeon).", "r²SCAN single point (16 atoms, 128 k-points, spin-polarised): 52 s on 16 vCPUs (AMD EPYC).", "Together these used 32 vCPU-minutes."]}}